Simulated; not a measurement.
{"material": "amorphous SrO on GaN", "family": "amorphous insulators on GaN and silicon carbide", "design": {"channel": "GaN", "host": "Sr", "guest": null, "share": 0.2, "nitrogen": 0}, "what": "one periodic stack of amorphous SrO and GaN(0001), with two interfaces", "formula": "Ga120Sr53H18N120O62", "method": "Quenched from the melt with the learned potential PET-MAD, and partly relaxed in r²SCAN with the channel's inner planes held. The barriers use this stack's line-up, HSE06 edges for the channel, and dielectric-dependent PBE0 edges for the vibrating glass. The channel is two mirrored halves, whose backs are capped with hydrogen and face each other across a gap.", "check_against_measurements": {"summary": "Barriers for holes were compared with 18 photoemission values from three groups, mostly of simple oxides on GaN. A change of insulator within one group's values was 0.63 eV off, against 1.03 eV for predicting no change, but among the metal oxides alone it was hardly better than predicting no change. Barriers for electrons failed the same check (1.6 eV off, no better than no change), and oxynitrides, the interface's own dipole and the other properties are unchecked.", "properties": {"barrier for holes": {"bar": "missed, with an error in a change of 0.63 eV, where 0.5 was allowed and predicting no change gives 1.03", "least_change_taken_as_resolved": "0.65 eV"}}, "failed": {"barrier for electrons": "an error in a change of 1.63 eV, against a bar of 0.50 and 1.60 for predicting no change"}}, "known_limit": "Against 12 measured cases on GaN and SiC, ten of this method's conduction edges were within about 0.8 eV, as often high as low. MgO's was about 3 eV too low, and that of an oxide of Al and Ti 1.5 eV too high. So a change in the barrier for electrons between insulators was no better than predicting none.", "caveats": ["By our own rule, a cell is partly crystallised if its cations' strongest Bragg peak is over half a perfect crystal's. Glassy ones have 0.15 to 0.4 of it, and some lie between.", "The hybrid's gaps of these glasses can miss those of real films by about 2 eV either way. Silica's is 9.9 eV against a measured 8.9 (Afanas'ev and Stesmans, 2000), and MgO's barriers on GaN are 2.3 eV for holes and 0.1 for electrons, against a measured 1.2 and 2.8 (Supardan and colleagues, 2019)."], "quench_ps": 13.8, "partly_crystallised": false, "strongest_bragg_peak_of_the_cations": 0.281, "barriers_ev": {"electrons": 1.149, "holes": -0.178}, "r2scan_gap_at_one_k_point_ev": 1.289, "largest_force_left_ev_angstrom": 0.03, "structure_from_learned_potential": {"lattice_angstrom": [[9.567, 5.524, 0.0], [-9.567, 5.524, 0.0], [0.0, 0.0, 52.471]], "sites_fractional": [["Ga", 0.0004, 0.4982, 0.5384], ["Ga", 0.1703, 0.8533, 0.53], ["Ga", 0.0158, 0.9998, 0.5292], ["Ga", 0.1668, 0.3302, 0.5378], ["Ga", 0.3358, 0.6771, 0.5391], ["Ga", 0.312, 0.1477, 0.5322], ["Ga", 0.493, 0.4961, 0.5277], ["Ga", 0.6685, 0.8283, 0.5372], ["Ga", 0.4975, 0.0048, 0.5335], ["Ga", 0.6618, 0.3362, 0.537], ["Ga", 0.8465, 0.6714, 0.5362], ["Ga", 0.8314, 0.1625, 0.5374], ["N", 0.1668, 0.6751, 0.525], ["N", 0.3388, 0.0041, 0.5181], ["N", 0.1662, 0.1748, 0.5197], ["N", 0.3293, 0.5058, 0.5239], ["N", 0.5052, 0.8362, 0.524], ["N", 0.4878, 0.3238, 0.5234], ["N", 0.6683, 0.6608, 0.5236], ["N", 0.8386, 0.9956, 0.5241], ["N", 0.669, 0.172, 0.5236], ["N", 0.8333, 0.4985, 0.5241], ["N", 0.9959, 0.8283, 0.5188], ["N", 0.0004, 0.332, 0.5246], ["Ga", 0.1663, 0.6664, 0.4864], ["Ga", 0.3346, 0.0004, 0.4826], ["Ga", 0.1673, 0.1692, 0.4835], ["Ga", 0.3296, 0.5007, 0.4854], ["Ga", 0.5001, 0.8329, 0.4863], ["Ga", 0.4994, 0.3301, 0.4848], ["Ga", 0.6696, 0.6685, 0.4852], ["Ga", 0.8329, 0.0, 0.4858], ["Ga", 0.6677, 0.1679, 0.486], ["Ga", 0.8341, 0.4997, 0.4864], ["Ga", 0.9988, 0.8317, 0.4828], ["Ga", 0.9996, 0.3329, 0.4868], ["N", 0.0, 0.5, 0.473], ["N", 0.1667, 0.8333, 0.473], ["N", 0.0, 0.0, 0.473], ["N", 0.1667, 0.3333, 0.473], ["N", 0.3333, 0.6667, 0.473], ["N", 0.3333, 0.1667, 0.473], ["N", 0.5, 0.5, 0.473], ["N", 0.6667, 0.8333, 0.473], ["N", 0.5, 0.0, 0.473], ["N", 0.6667, 0.3333, 0.473], ["N", 0.8333, 0.6667, 0.473], ["N", 0.8333, 0.1667, 0.473], ["Ga", 0.0, 0.5, 0.4357], ["Ga", 0.1667, 0.8333, 0.4357], ["Ga", 0.0, 0.0, 0.4357], ["Ga", 0.1667, 0.3333, 0.4357], ["Ga", 0.3333, 0.6667, 0.4357], ["Ga", 0.3333, 0.1667, 0.4357], ["Ga", 0.5, 0.5, 0.4357], ["Ga", 0.6667, 0.8333, 0.4357], ["Ga", 0.5, 0.0, 0.4357], ["Ga", 0.6667, 0.3333, 0.4357], ["Ga", 0.8333, 0.6667, 0.4357], ["Ga", 0.8333, 0.1667, 0.4357], ["N", 0.1667, 0.6667, 0.4235], ["N", 0.3333, 1.0, 0.4235], ["N", 0.1667, 0.1667, 0.4235], ["N", 0.3333, 0.5, 0.4235], ["N", 0.5, 0.8333, 0.4235], ["N", 0.5, 0.3333, 0.4235], ["N", 0.6667, 0.6667, 0.4235], ["N", 0.8333, 1.0, 0.4235], ["N", 0.6667, 0.1667, 0.4235], ["N", 0.8333, 0.5, 0.4235], ["N", 0.0, 0.8333, 0.4235], ["N", 1.0, 0.3333, 0.4235], ["Ga", 0.1667, 0.6667, 0.3862], ["Ga", 0.3333, 1.0, 0.3862], ["Ga", 0.1667, 0.1667, 0.3862], ["Ga", 0.3333, 0.5, 0.3862], ["Ga", 0.5, 0.8333, 0.3862], ["Ga", 0.5, 0.3333, 0.3862], ["Ga", 0.6667, 0.6667, 0.3862], ["Ga", 0.8333, 1.0, 0.3862], ["Ga", 0.6667, 0.1667, 0.3862], ["Ga", 0.8333, 0.5, 0.3862], ["Ga", 0.0, 0.8333, 0.3862], ["Ga", 1.0, 0.3333, 0.3862], ["N", 0.0, 0.5, 0.374], ["N", 0.1667, 0.8333, 0.374], ["N", 0.0, 0.0, 0.374], ["N", 0.1667, 0.3333, 0.374], ["N", 0.3333, 0.6667, 0.374], ["N", 0.3333, 0.1667, 0.374], ["N", 0.5, 0.5, 0.374], ["N", 0.6667, 0.8333, 0.374], ["N", 0.5, 0.0, 0.374], ["N", 0.6667, 0.3333, 0.374], ["N", 0.8333, 0.6667, 0.374], ["N", 0.8333, 0.1667, 0.374], ["Ga", 0.0, 0.5, 0.3367], ["Ga", 0.1667, 0.8333, 0.3367], ["Ga", 0.0, 0.0, 0.3367], ["Ga", 0.1667, 0.3333, 0.3367], ["Ga", 0.3333, 0.6667, 0.3367], ["Ga", 0.3333, 0.1667, 0.3367], ["Ga", 0.5, 0.5, 0.3367], ["Ga", 0.6667, 0.8333, 0.3367], ["Ga", 0.5, 0.0, 0.3367], ["Ga", 0.6667, 0.3333, 0.3367], ["Ga", 0.8333, 0.6667, 0.3367], ["Ga", 0.8333, 0.1667, 0.3367], ["N", 0.1667, 0.6667, 0.3245], ["N", 0.3333, 1.0, 0.3245], ["N", 0.1667, 0.1667, 0.3245], ["N", 0.3333, 0.5, 0.3245], ["N", 0.5, 0.8333, 0.3245], ["N", 0.5, 0.3333, 0.3245], ["N", 0.6667, 0.6667, 0.3245], ["N", 0.8333, 1.0, 0.3245], ["N", 0.6667, 0.1667, 0.3245], ["N", 0.8333, 0.5, 0.3245], ["N", 0.0, 0.8333, 0.3245], ["N", 1.0, 0.3333, 0.3245], ["H", 0.3333, 1.0, 0.3051], ["H", 0.1667, 0.1667, 0.3051], ["H", 0.3333, 0.5, 0.3051], ["H", 0.5, 0.8333, 0.3051], ["H", 0.6667, 0.6667, 0.3051], ["H", 0.6667, 0.1667, 0.3051], ["H", 0.8333, 0.5, 0.3051], ["H", 0.0, 0.8333, 0.3051], ["H", 1.0, 0.3333, 0.3051], ["Ga", 0.0202, 0.5059, 0.9977], ["Ga", 0.1744, 0.8508, 0.9989], ["Ga", 0.988, 0.9944, 0.0073], ["Ga", 0.1763, 0.3324, 0.9985], ["Ga", 0.3115, 0.6548, 0.0003], ["Ga", 0.337, 0.1719, 0.0064], ["Ga", 0.5035, 0.5194, 0.0007], ["Ga", 0.6422, 0.8051, 0.9986], ["Ga", 0.5068, 0.9929, 0.9998], ["Ga", 0.6586, 0.3337, 0.9969], ["Ga", 0.8396, 0.6624, 0.9954], ["Ga", 0.8399, 0.1927, 0.9982], ["N", 0.1628, 0.6818, 0.0137], ["N", 0.3455, 0.0085, 0.0128], ["N", 0.162, 0.1594, 0.0133], ["N", 0.3305, 0.5, 0.0131], ["N", 0.4892, 0.82, 0.0127], ["N", 0.4982, 0.3454, 0.0126], ["N", 0.6818, 0.668, 0.013], ["N", 0.8193, 0.9986, 0.0071], ["N", 0.6648, 0.1696, 0.0115], ["N", 0.8385, 0.495, 0.0089], ["N", 0.9985, 0.8325, 0.0118], ["N", 0.0141, 0.3385, 0.0124], ["Ga", 0.166, 0.6679, 0.0499], ["Ga", 0.3347, 0.9987, 0.0501], ["Ga", 0.1668, 0.1682, 0.0511], ["Ga", 0.333, 0.5002, 0.0497], ["Ga", 0.4979, 0.8311, 0.0495], ["Ga", 0.5027, 0.3371, 0.0501], ["Ga", 0.6698, 0.6669, 0.0496], ["Ga", 0.8284, 0.0, 0.0495], ["Ga", 0.6659, 0.1677, 0.0487], ["Ga", 0.8348, 0.4995, 0.0475], ["Ga", 0.9995, 0.8293, 0.0496], ["Ga", 0.0024, 0.3352, 0.0492], ["N", 0.0, 0.5, 0.0617], ["N", 0.1667, 0.8333, 0.0617], ["N", 0.0, 0.0, 0.0617], ["N", 0.1667, 0.3333, 0.0617], ["N", 0.3333, 0.6667, 0.0617], ["N", 0.3333, 0.1667, 0.0617], ["N", 0.5, 0.5, 0.0617], ["N", 0.6667, 0.8333, 0.0617], ["N", 0.5, 0.0, 0.0617], ["N", 0.6667, 0.3333, 0.0617], ["N", 0.8333, 0.6667, 0.0617], ["N", 0.8333, 0.1667, 0.0617], ["Ga", 0.0, 0.5, 0.099], ["Ga", 0.1667, 0.8333, 0.099], ["Ga", 0.0, 0.0, 0.099], ["Ga", 0.1667, 0.3333, 0.099], ["Ga", 0.3333, 0.6667, 0.099], ["Ga", 0.3333, 0.1667, 0.099], ["Ga", 0.5, 0.5, 0.099], ["Ga", 0.6667, 0.8333, 0.099], ["Ga", 0.5, 0.0, 0.099], ["Ga", 0.6667, 0.3333, 0.099], ["Ga", 0.8333, 0.6667, 0.099], ["Ga", 0.8333, 0.1667, 0.099], ["N", 0.1667, 0.6667, 0.1112], ["N", 0.3333, 1.0, 0.1112], ["N", 0.1667, 0.1667, 0.1112], ["N", 0.3333, 0.5, 0.1112], ["N", 0.5, 0.8333, 0.1112], ["N", 0.5, 0.3333, 0.1112], ["N", 0.6667, 0.6667, 0.1112], ["N", 0.8333, 1.0, 0.1112], ["N", 0.6667, 0.1667, 0.1112], ["N", 0.8333, 0.5, 0.1112], ["N", 0.0, 0.8333, 0.1112], ["N", 1.0, 0.3333, 0.1112], ["Ga", 0.1667, 0.6667, 0.1485], ["Ga", 0.3333, 1.0, 0.1485], ["Ga", 0.1667, 0.1667, 0.1485], ["Ga", 0.3333, 0.5, 0.1485], ["Ga", 0.5, 0.8333, 0.1485], ["Ga", 0.5, 0.3333, 0.1485], ["Ga", 0.6667, 0.6667, 0.1485], ["Ga", 0.8333, 1.0, 0.1485], ["Ga", 0.6667, 0.1667, 0.1485], ["Ga", 0.8333, 0.5, 0.1485], ["Ga", 0.0, 0.8333, 0.1485], ["Ga", 1.0, 0.3333, 0.1485], ["N", 0.0, 0.5, 0.1607], ["N", 0.1667, 0.8333, 0.1607], ["N", 0.0, 0.0, 0.1607], ["N", 0.1667, 0.3333, 0.1607], ["N", 0.3333, 0.6667, 0.1607], ["N", 0.3333, 0.1667, 0.1607], ["N", 0.5, 0.5, 0.1607], ["N", 0.6667, 0.8333, 0.1607], ["N", 0.5, 0.0, 0.1607], ["N", 0.6667, 0.3333, 0.1607], ["N", 0.8333, 0.6667, 0.1607], ["N", 0.8333, 0.1667, 0.1607], ["Ga", 0.0, 0.5, 0.198], ["Ga", 0.1667, 0.8333, 0.198], ["Ga", 0.0, 0.0, 0.198], ["Ga", 0.1667, 0.3333, 0.198], ["Ga", 0.3333, 0.6667, 0.198], ["Ga", 0.3333, 0.1667, 0.198], ["Ga", 0.5, 0.5, 0.198], ["Ga", 0.6667, 0.8333, 0.198], ["Ga", 0.5, 0.0, 0.198], ["Ga", 0.6667, 0.3333, 0.198], ["Ga", 0.8333, 0.6667, 0.198], ["Ga", 0.8333, 0.1667, 0.198], ["N", 0.1667, 0.6667, 0.2102], ["N", 0.3333, 1.0, 0.2102], ["N", 0.1667, 0.1667, 0.2102], ["N", 0.3333, 0.5, 0.2102], ["N", 0.5, 0.8333, 0.2102], ["N", 0.5, 0.3333, 0.2102], ["N", 0.6667, 0.6667, 0.2102], ["N", 0.8333, 1.0, 0.2102], ["N", 0.6667, 0.1667, 0.2102], ["N", 0.8333, 0.5, 0.2102], ["N", 0.0, 0.8333, 0.2102], ["N", 1.0, 0.3333, 0.2102], ["H", 0.3333, 1.0, 0.2296], ["H", 0.1667, 0.1667, 0.2296], ["H", 0.3333, 0.5, 0.2296], ["H", 0.5, 0.8333, 0.2296], ["H", 0.6667, 0.6667, 0.2296], ["H", 0.6667, 0.1667, 0.2296], ["H", 0.8333, 0.5, 0.2296], ["H", 0.0, 0.8333, 0.2296], ["H", 1.0, 0.3333, 0.2296], ["Sr", 0.2437, 0.3304, 0.8301], ["O", 0.5713, 0.7909, 0.802], ["O", 0.9689, 0.691, 0.6752], ["Sr", 0.8018, 0.3085, 0.5959], ["Sr", 0.3216, 0.6783, 0.8116], ["Sr", 0.4209, 0.7256, 0.9404], ["O", 0.5152, 0.8738, 0.6684], ["O", 0.5879, 0.4427, 0.7586], ["Sr", 0.0247, 0.2076, 0.648], ["O", 0.1859, 0.812, 0.6274], ["O", 0.039, 0.8855, 0.912], ["O", 0.2002, 0.1491, 0.7994], ["Sr", 0.5401, 0.2465, 0.7153], ["Sr", 0.0334, 0.8863, 0.6487], ["O", 0.6345, 0.0835, 0.7286], ["O", 0.4964, 0.1303, 0.7857], ["O", 0.169, 0.9985, 0.556], ["Sr", 0.1186, 0.0992, 0.8877], ["Sr", 0.5049, 0.2378, 0.8249], ["O", 0.1814, 0.5767, 0.9712], ["O", 0.6228, 0.8441, 0.9156], ["Sr", 0.5042, 0.6406, 0.8778], ["O", 0.3116, 0.5167, 0.9114], ["O", 0.2466, 0.4624, 0.6453], ["Sr", 0.1325, 0.7505, 0.5847], ["O", 0.6839, 0.7121, 0.6848], ["O", 0.2997, 0.114, 0.8574], ["Sr", 0.4382, 0.0958, 0.9451], ["Sr", 0.7322, 0.2144, 0.6633], ["Sr", 0.3793, 0.6113, 0.6837], ["O", 0.8971, 0.7213, 0.5697], ["Sr", 0.5851, 0.9711, 0.7736], ["O", 0.1956, 0.3036, 0.5709], ["Sr", 0.0842, 0.3773, 0.9374], ["O", 0.584, 0.3191, 0.9651], ["O", 0.9572, 0.1264, 0.9194], ["Sr", 0.0713, 0.7272, 0.937], ["Sr", 0.3996, 0.3458, 0.6552], ["Sr", 0.9158, 0.9857, 0.5838], ["O", 0.8805, 0.9594, 0.6267], ["Sr", 0.6672, 0.5885, 0.5875], ["O", 0.0062, 0.5172, 0.9125], ["Sr", 0.4384, 0.421, 0.9371], ["Sr", 0.371, 0.8785, 0.721], ["Sr", 0.1442, 0.5219, 0.8763], ["O", 0.2052, 0.8334, 0.8193], ["O", 0.0856, 0.4607, 0.8266], ["O", 0.2201, 0.305, 0.9663], ["O", 0.5306, 0.6501, 0.9728], ["Sr", 0.5888, 0.5888, 0.7247], ["O", 0.4399, 0.0049, 0.5659], ["O", 0.1876, 0.1234, 0.6594], ["Sr", 0.399, 0.9919, 0.651], ["Sr", 0.5524, 0.9193, 0.5904], ["O", 0.7475, 0.8103, 0.8667], ["O", 0.2975, 0.7872, 0.7632], ["Sr", 0.8967, 0.2693, 0.7234], ["O", 0.4855, 0.729, 0.7265], ["O", 0.2953, 0.0717, 0.7309], ["O", 0.8676, 0.2785, 0.9667], ["O", 0.859, 0.663, 0.9608], ["Sr", 0.0426, 0.2991, 0.783], ["Sr", 0.5135, 0.2537, 0.8861], ["O", 0.1892, 0.6276, 0.7028], ["Sr", 0.1992, 0.475, 0.5981], ["Sr", 0.1787, 0.1728, 0.7062], ["Sr", 0.6861, 0.9248, 0.7025], ["Sr", 0.093, 0.9645, 0.83], ["O", 0.6082, 0.1279, 0.8546], ["O", 0.5166, 0.952, 0.9662], ["O", 0.2009, 0.9205, 0.9663], ["O", 0.5681, 0.1108, 0.6176], ["Sr", 0.7539, 0.5981, 0.8512], ["Sr", 0.2633, 0.9703, 0.777], ["Sr", 0.3704, 0.9274, 0.8554], ["O", 0.3242, 0.1926, 0.9195], ["O", 0.7944, 0.401, 0.7023], ["O", 0.8049, 0.1243, 0.5716], ["Sr", 0.7173, 0.3306, 0.7736], ["O", 0.6143, 0.5541, 0.6304], ["O", 0.9816, 0.1397, 0.8516], ["O", 0.333, 0.6893, 0.5739], ["O", 0.0118, 0.4971, 0.5733], ["O", 0.8059, 0.1413, 0.7936], ["O", 0.6738, 0.8061, 0.5718], ["O", 0.5031, 0.465, 0.8401], ["O", 0.3495, 0.7048, 0.8592], ["Sr", 0.7854, 0.9219, 0.8231], ["O", 0.9237, 0.3655, 0.6355], ["O", 0.1197, 0.2843, 0.7406], ["O", 0.9744, 0.4684, 0.7602], ["O", 0.6428, 0.5036, 0.9033], ["O", 0.8695, 0.7548, 0.815], ["Sr", 0.5809, 0.5825, 0.7968], ["Sr", 0.2512, 0.5634, 0.7469], ["Sr", 0.094, 0.5877, 0.6561], ["Sr", 0.8405, 0.2635, 0.8334], ["Sr", 0.757, 0.0336, 0.8833], ["Sr", 0.1124, 0.0671, 0.9455], ["O", 0.6339, 0.358, 0.5712], ["Sr", 0.7887, 0.7605, 0.9147], ["Sr", 0.4301, 0.1665, 0.5911], ["O", 0.3182, 0.4702, 0.7879], ["Sr", 0.7325, 0.5309, 0.669], ["Sr", 0.7352, 0.0648, 0.9414], ["O", 0.8925, 0.1415, 0.6861], ["O", 0.6335, 0.1729, 0.916], ["O", 0.5261, 0.2287, 0.6698], ["Sr", 0.6588, 0.786, 0.6443], ["Sr", 0.9824, 0.6153, 0.718], ["O", 0.4086, 0.4016, 0.7009], ["Sr", 0.9934, 0.6129, 0.8031], ["Sr", 0.7721, 0.4124, 0.9326], ["O", 0.7602, 0.4243, 0.8177], ["Sr", 0.3278, 0.2844, 0.7628]]}, "structure_after_r2scan": {"lattice_angstrom": [[9.567, 5.524, 0.0], [-9.567, 5.524, 0.0], [0.0, 0.0, 52.471]], "sites_fractional": [["Ga", 0.0008, 0.4982, 0.5386], ["Ga", 0.1712, 0.8541, 0.5309], ["Ga", 0.0158, 0.9993, 0.5294], ["Ga", 0.1616, 0.3258, 0.5378], ["Ga", 0.3363, 0.6732, 0.539], ["Ga", 0.313, 0.1485, 0.5322], ["Ga", 0.4949, 0.4963, 0.5282], ["Ga", 0.6724, 0.8292, 0.538], ["Ga", 0.4953, 0.9994, 0.5342], ["Ga", 0.6624, 0.3345, 0.5373], ["Ga", 0.8497, 0.6709, 0.5359], ["Ga", 0.8307, 0.1625, 0.5375], ["N", 0.1683, 0.6756, 0.5251], ["N", 0.3397, 0.0043, 0.5183], ["N", 0.1667, 0.1738, 0.5195], ["N", 0.3283, 0.5011, 0.5241], ["N", 0.5065, 0.8334, 0.5241], ["N", 0.4892, 0.324, 0.5234], ["N", 0.6702, 0.6611, 0.5237], ["N", 0.8397, 0.9966, 0.524], ["N", 0.6662, 0.1684, 0.5239], ["N", 0.8333, 0.4967, 0.5238], ["N", 0.9983, 0.8294, 0.5186], ["N", 0.9988, 0.3316, 0.5242], ["Ga", 0.1664, 0.6668, 0.4868], ["Ga", 0.3347, 0.0003, 0.4829], ["Ga", 0.1673, 0.1691, 0.4836], ["Ga", 0.3295, 0.5001, 0.4857], ["Ga", 0.5006, 0.8328, 0.4866], ["Ga", 0.4994, 0.3301, 0.4851], ["Ga", 0.6698, 0.6687, 0.4855], ["Ga", 0.833, 0.0001, 0.4861], ["Ga", 0.667, 0.1672, 0.4864], ["Ga", 0.8341, 0.4993, 0.4865], ["Ga", 0.9992, 0.8319, 0.4829], ["Ga", 0.9993, 0.3329, 0.4868], ["N", 0.0, 0.5, 0.473], ["N", 0.1667, 0.8333, 0.473], ["N", 0.0, 0.0, 0.473], ["N", 0.1667, 0.3333, 0.473], ["N", 0.3333, 0.6667, 0.473], ["N", 0.3333, 0.1667, 0.473], ["N", 0.5, 0.5, 0.473], ["N", 0.6667, 0.8333, 0.473], ["N", 0.5, 0.0, 0.473], ["N", 0.6667, 0.3333, 0.473], ["N", 0.8333, 0.6667, 0.473], ["N", 0.8333, 0.1667, 0.473], ["Ga", 0.0, 0.5, 0.4357], ["Ga", 0.1667, 0.8333, 0.4357], ["Ga", 0.0, 0.0, 0.4357], ["Ga", 0.1667, 0.3333, 0.4357], ["Ga", 0.3333, 0.6667, 0.4357], ["Ga", 0.3333, 0.1667, 0.4357], ["Ga", 0.5, 0.5, 0.4357], ["Ga", 0.6667, 0.8333, 0.4357], ["Ga", 0.5, 0.0, 0.4357], ["Ga", 0.6667, 0.3333, 0.4357], ["Ga", 0.8333, 0.6667, 0.4357], ["Ga", 0.8333, 0.1667, 0.4357], ["N", 0.1667, 0.6667, 0.4235], ["N", 0.3333, 1.0, 0.4235], ["N", 0.1667, 0.1667, 0.4235], ["N", 0.3333, 0.5, 0.4235], ["N", 0.5, 0.8333, 0.4235], ["N", 0.5, 0.3333, 0.4235], ["N", 0.6667, 0.6667, 0.4235], ["N", 0.8333, 1.0, 0.4235], ["N", 0.6667, 0.1667, 0.4235], ["N", 0.8333, 0.5, 0.4235], ["N", 0.0, 0.8333, 0.4235], ["N", 1.0, 0.3333, 0.4235], ["Ga", 0.1667, 0.6667, 0.3862], ["Ga", 0.3333, 1.0, 0.3862], ["Ga", 0.1667, 0.1667, 0.3862], ["Ga", 0.3333, 0.5, 0.3862], ["Ga", 0.5, 0.8333, 0.3862], ["Ga", 0.5, 0.3333, 0.3862], ["Ga", 0.6667, 0.6667, 0.3862], ["Ga", 0.8333, 1.0, 0.3862], ["Ga", 0.6667, 0.1667, 0.3862], ["Ga", 0.8333, 0.5, 0.3862], ["Ga", 0.0, 0.8333, 0.3862], ["Ga", 1.0, 0.3333, 0.3862], ["N", 0.0, 0.5, 0.374], ["N", 0.1667, 0.8333, 0.374], ["N", 0.0, 0.0, 0.374], ["N", 0.1667, 0.3333, 0.374], ["N", 0.3333, 0.6667, 0.374], ["N", 0.3333, 0.1667, 0.374], ["N", 0.5, 0.5, 0.374], ["N", 0.6667, 0.8333, 0.374], ["N", 0.5, 0.0, 0.374], ["N", 0.6667, 0.3333, 0.374], ["N", 0.8333, 0.6667, 0.374], ["N", 0.8333, 0.1667, 0.374], ["Ga", 0.0, 0.5, 0.3367], ["Ga", 0.1667, 0.8333, 0.3367], ["Ga", 0.0, 0.0, 0.3367], ["Ga", 0.1667, 0.3333, 0.3367], ["Ga", 0.3333, 0.6667, 0.3367], ["Ga", 0.3333, 0.1667, 0.3367], ["Ga", 0.5, 0.5, 0.3367], ["Ga", 0.6667, 0.8333, 0.3367], ["Ga", 0.5, 0.0, 0.3367], ["Ga", 0.6667, 0.3333, 0.3367], ["Ga", 0.8333, 0.6667, 0.3367], ["Ga", 0.8333, 0.1667, 0.3367], ["N", 0.1667, 0.6667, 0.3245], ["N", 0.3333, 1.0, 0.3245], ["N", 0.1667, 0.1667, 0.3245], ["N", 0.3333, 0.5, 0.3245], ["N", 0.5, 0.8333, 0.3245], ["N", 0.5, 0.3333, 0.3245], ["N", 0.6667, 0.6667, 0.3245], ["N", 0.8333, 1.0, 0.3245], ["N", 0.6667, 0.1667, 0.3245], ["N", 0.8333, 0.5, 0.3245], ["N", 0.0, 0.8333, 0.3245], ["N", 1.0, 0.3333, 0.3245], ["H", 0.3333, 1.0, 0.3051], ["H", 0.1667, 0.1667, 0.3051], ["H", 0.3333, 0.5, 0.3051], ["H", 0.5, 0.8333, 0.3051], ["H", 0.6667, 0.6667, 0.3051], ["H", 0.6667, 0.1667, 0.3051], ["H", 0.8333, 0.5, 0.3051], ["H", 0.0, 0.8333, 0.3051], ["H", 1.0, 0.3333, 0.3051], ["Ga", 0.0203, 0.5055, 0.9978], ["Ga", 0.1746, 0.8506, 0.9992], ["Ga", 0.9899, 0.9944, 0.007], ["Ga", 0.1754, 0.3318, 0.9983], ["Ga", 0.3117, 0.6541, 0.9998], ["Ga", 0.3375, 0.172, 0.0053], ["Ga", 0.5029, 0.5187, 0.0006], ["Ga", 0.6415, 0.8044, 0.9984], ["Ga", 0.5063, 0.992, 0.9993], ["Ga", 0.6579, 0.3321, 0.997], ["Ga", 0.839, 0.6614, 0.9958], ["Ga", 0.8395, 0.1913, 0.9978], ["N", 0.1637, 0.6813, 0.0137], ["N", 0.3461, 0.0088, 0.0127], ["N", 0.1628, 0.1599, 0.0133], ["N", 0.3298, 0.4993, 0.013], ["N", 0.489, 0.8196, 0.0126], ["N", 0.4983, 0.3455, 0.0126], ["N", 0.6809, 0.6675, 0.0131], ["N", 0.8208, 0.9984, 0.0072], ["N", 0.6649, 0.1684, 0.0114], ["N", 0.8383, 0.4938, 0.0092], ["N", 0.9983, 0.8317, 0.012], ["N", 0.0131, 0.3378, 0.0123], ["Ga", 0.1661, 0.668, 0.0497], ["Ga", 0.3351, 0.9993, 0.0498], ["Ga", 0.1671, 0.1682, 0.0507], ["Ga", 0.3329, 0.5002, 0.0495], ["Ga", 0.4977, 0.831, 0.0493], ["Ga", 0.5023, 0.337, 0.0498], ["Ga", 0.6697, 0.6669, 0.0495], ["Ga", 0.8281, 0.9999, 0.049], ["Ga", 0.6658, 0.1674, 0.0485], ["Ga", 0.8347, 0.4991, 0.0474], ["Ga", 0.9993, 0.8293, 0.0495], ["Ga", 0.0024, 0.3351, 0.049], ["N", 0.0, 0.5, 0.0617], ["N", 0.1667, 0.8333, 0.0617], ["N", 0.0, 0.0, 0.0617], ["N", 0.1667, 0.3333, 0.0617], ["N", 0.3333, 0.6667, 0.0617], ["N", 0.3333, 0.1667, 0.0617], ["N", 0.5, 0.5, 0.0617], ["N", 0.6667, 0.8333, 0.0617], ["N", 0.5, 0.0, 0.0617], ["N", 0.6667, 0.3333, 0.0617], ["N", 0.8333, 0.6667, 0.0617], ["N", 0.8333, 0.1667, 0.0617], ["Ga", 0.0, 0.5, 0.099], ["Ga", 0.1667, 0.8333, 0.099], ["Ga", 0.0, 0.0, 0.099], ["Ga", 0.1667, 0.3333, 0.099], ["Ga", 0.3333, 0.6667, 0.099], ["Ga", 0.3333, 0.1667, 0.099], ["Ga", 0.5, 0.5, 0.099], ["Ga", 0.6667, 0.8333, 0.099], ["Ga", 0.5, 0.0, 0.099], ["Ga", 0.6667, 0.3333, 0.099], ["Ga", 0.8333, 0.6667, 0.099], ["Ga", 0.8333, 0.1667, 0.099], ["N", 0.1667, 0.6667, 0.1112], ["N", 0.3333, 1.0, 0.1112], ["N", 0.1667, 0.1667, 0.1112], ["N", 0.3333, 0.5, 0.1112], ["N", 0.5, 0.8333, 0.1112], ["N", 0.5, 0.3333, 0.1112], ["N", 0.6667, 0.6667, 0.1112], ["N", 0.8333, 1.0, 0.1112], ["N", 0.6667, 0.1667, 0.1112], ["N", 0.8333, 0.5, 0.1112], ["N", 0.0, 0.8333, 0.1112], ["N", 1.0, 0.3333, 0.1112], ["Ga", 0.1667, 0.6667, 0.1485], ["Ga", 0.3333, 1.0, 0.1485], ["Ga", 0.1667, 0.1667, 0.1485], ["Ga", 0.3333, 0.5, 0.1485], ["Ga", 0.5, 0.8333, 0.1485], ["Ga", 0.5, 0.3333, 0.1485], ["Ga", 0.6667, 0.6667, 0.1485], ["Ga", 0.8333, 1.0, 0.1485], ["Ga", 0.6667, 0.1667, 0.1485], ["Ga", 0.8333, 0.5, 0.1485], ["Ga", 0.0, 0.8333, 0.1485], ["Ga", 1.0, 0.3333, 0.1485], ["N", 0.0, 0.5, 0.1607], ["N", 0.1667, 0.8333, 0.1607], ["N", 0.0, 0.0, 0.1607], ["N", 0.1667, 0.3333, 0.1607], ["N", 0.3333, 0.6667, 0.1607], ["N", 0.3333, 0.1667, 0.1607], ["N", 0.5, 0.5, 0.1607], ["N", 0.6667, 0.8333, 0.1607], ["N", 0.5, 0.0, 0.1607], ["N", 0.6667, 0.3333, 0.1607], ["N", 0.8333, 0.6667, 0.1607], ["N", 0.8333, 0.1667, 0.1607], ["Ga", 0.0, 0.5, 0.198], ["Ga", 0.1667, 0.8333, 0.198], ["Ga", 0.0, 0.0, 0.198], ["Ga", 0.1667, 0.3333, 0.198], ["Ga", 0.3333, 0.6667, 0.198], ["Ga", 0.3333, 0.1667, 0.198], ["Ga", 0.5, 0.5, 0.198], ["Ga", 0.6667, 0.8333, 0.198], ["Ga", 0.5, 0.0, 0.198], ["Ga", 0.6667, 0.3333, 0.198], ["Ga", 0.8333, 0.6667, 0.198], ["Ga", 0.8333, 0.1667, 0.198], ["N", 0.1667, 0.6667, 0.2102], ["N", 0.3333, 1.0, 0.2102], ["N", 0.1667, 0.1667, 0.2102], ["N", 0.3333, 0.5, 0.2102], ["N", 0.5, 0.8333, 0.2102], ["N", 0.5, 0.3333, 0.2102], ["N", 0.6667, 0.6667, 0.2102], ["N", 0.8333, 1.0, 0.2102], ["N", 0.6667, 0.1667, 0.2102], ["N", 0.8333, 0.5, 0.2102], ["N", 0.0, 0.8333, 0.2102], ["N", 1.0, 0.3333, 0.2102], ["H", 0.3333, 1.0, 0.2296], ["H", 0.1667, 0.1667, 0.2296], ["H", 0.3333, 0.5, 0.2296], ["H", 0.5, 0.8333, 0.2296], ["H", 0.6667, 0.6667, 0.2296], ["H", 0.6667, 0.1667, 0.2296], ["H", 0.8333, 0.5, 0.2296], ["H", 0.0, 0.8333, 0.2296], ["H", 1.0, 0.3333, 0.2296], ["Sr", 0.2728, 0.3293, 0.8301], ["O", 0.6017, 0.789, 0.8018], ["O", 0.0225, 0.7028, 0.6751], ["Sr", 0.8072, 0.307, 0.5974], ["Sr", 0.3524, 0.6799, 0.8104], ["Sr", 0.4238, 0.7236, 0.9392], ["O", 0.5671, 0.889, 0.6676], ["O", 0.6222, 0.4468, 0.7587], ["Sr", 0.0769, 0.2202, 0.648], ["O", 0.2324, 0.826, 0.6263], ["O", 0.0394, 0.8783, 0.9133], ["O", 0.2626, 0.1576, 0.8003], ["Sr", 0.5845, 0.2597, 0.715], ["Sr", 0.0812, 0.8984, 0.6487], ["O", 0.6783, 0.0952, 0.7267], ["O", 0.5385, 0.1271, 0.7854], ["O", 0.1715, 0.0008, 0.5563], ["Sr", 0.1228, 0.082, 0.8861], ["Sr", 0.5286, 0.2313, 0.8237], ["O", 0.1773, 0.573, 0.9712], ["O", 0.628, 0.8412, 0.9156], ["Sr", 0.5159, 0.6291, 0.8776], ["O", 0.316, 0.5162, 0.9115], ["O", 0.2918, 0.4724, 0.6443], ["Sr", 0.1504, 0.7526, 0.5846], ["O", 0.7387, 0.7284, 0.6847], ["O", 0.3152, 0.099, 0.858], ["Sr", 0.4336, 0.0918, 0.9444], ["Sr", 0.7927, 0.2373, 0.6665], ["Sr", 0.4336, 0.6259, 0.6826], ["O", 0.9096, 0.7178, 0.5688], ["Sr", 0.6256, 0.9699, 0.772], ["O", 0.1626, 0.2806, 0.5711], ["Sr", 0.0845, 0.3738, 0.936], ["O", 0.5802, 0.3121, 0.9654], ["O", 0.957, 0.1225, 0.9181], ["Sr", 0.0724, 0.7215, 0.9379], ["Sr", 0.4523, 0.3626, 0.6544], ["Sr", 0.9407, 0.0122, 0.5839], ["O", 0.9338, 0.9803, 0.627], ["Sr", 0.6854, 0.5922, 0.5878], ["O", 0.0089, 0.5162, 0.912], ["Sr", 0.4374, 0.4165, 0.9365], ["Sr", 0.4217, 0.8906, 0.7194], ["Sr", 0.1575, 0.5264, 0.8753], ["O", 0.2343, 0.8317, 0.8168], ["O", 0.1099, 0.4587, 0.8268], ["O", 0.2184, 0.3022, 0.9663], ["O", 0.528, 0.6499, 0.9731], ["Sr", 0.6415, 0.6007, 0.7245], ["O", 0.4242, 0.9775, 0.5662], ["O", 0.2447, 0.136, 0.6581], ["Sr", 0.4457, 0.0121, 0.6521], ["Sr", 0.5474, 0.9044, 0.5919], ["O", 0.7592, 0.7982, 0.8677], ["O", 0.351, 0.7981, 0.7612], ["Sr", 0.9413, 0.2775, 0.7251], ["O", 0.5401, 0.7422, 0.7259], ["O", 0.3417, 0.0854, 0.7297], ["O", 0.8668, 0.2728, 0.9662], ["O", 0.8577, 0.6589, 0.9613], ["Sr", 0.0828, 0.3225, 0.7827], ["Sr", 0.5168, 0.2528, 0.8853], ["O", 0.2447, 0.6422, 0.7018], ["Sr", 0.1916, 0.4639, 0.5991], ["Sr", 0.2262, 0.1908, 0.7054], ["Sr", 0.7374, 0.9381, 0.7021], ["Sr", 0.1262, 0.9661, 0.8274], ["O", 0.6347, 0.1193, 0.8541], ["O", 0.5152, 0.9499, 0.9658], ["O", 0.1978, 0.9208, 0.9668], ["O", 0.5819, 0.1111, 0.6153], ["Sr", 0.7768, 0.591, 0.8522], ["Sr", 0.3076, 0.9747, 0.7752], ["Sr", 0.3977, 0.9255, 0.8535], ["O", 0.3211, 0.1895, 0.9186], ["O", 0.8483, 0.4124, 0.7021], ["O", 0.8046, 0.1259, 0.5715], ["Sr", 0.7513, 0.3298, 0.7733], ["O", 0.6656, 0.5727, 0.6314], ["O", 0.9999, 0.1226, 0.8494], ["O", 0.335, 0.6747, 0.5737], ["O", 0.0137, 0.4967, 0.5731], ["O", 0.8448, 0.1553, 0.7905], ["O", 0.6858, 0.8106, 0.5724], ["O", 0.5261, 0.4552, 0.8422], ["O", 0.3682, 0.7013, 0.8589], ["Sr", 0.8106, 0.9124, 0.8246], ["O", 0.9708, 0.3738, 0.6336], ["O", 0.1681, 0.3004, 0.7405], ["O", 0.0147, 0.48, 0.7605], ["O", 0.6408, 0.4976, 0.9051], ["O", 0.8933, 0.7492, 0.8166], ["Sr", 0.612, 0.5792, 0.7977], ["Sr", 0.3077, 0.5765, 0.7456], ["Sr", 0.1468, 0.6022, 0.6559], ["Sr", 0.8646, 0.2557, 0.832], ["Sr", 0.768, 0.0208, 0.882], ["Sr", 0.1088, 0.0646, 0.9445], ["O", 0.632, 0.3513, 0.5714], ["Sr", 0.7901, 0.7528, 0.9154], ["Sr", 0.4296, 0.1508, 0.5915], ["O", 0.3517, 0.4736, 0.789], ["Sr", 0.7843, 0.5461, 0.6692], ["Sr", 0.7327, 0.0637, 0.9398], ["O", 0.9495, 0.1573, 0.6869], ["O", 0.6277, 0.1722, 0.9165], ["O", 0.5852, 0.2515, 0.6691], ["Sr", 0.7134, 0.8053, 0.6444], ["Sr", 0.037, 0.6256, 0.7181], ["O", 0.4587, 0.4176, 0.6998], ["Sr", 0.017, 0.6111, 0.8036], ["Sr", 0.7708, 0.409, 0.9327], ["O", 0.7828, 0.4204, 0.8179], ["Sr", 0.365, 0.2912, 0.7626]]}, "definitions": "The barrier for holes is the channel's valence edge less the insulator's, and that for electrons is the insulator's conduction edge less the channel's. By our own rule, the glass's valence edge passes over one filled level for every 20 anions, which in oxides usually puts it 0.2 to 0.7 eV under the highest, and with nitrogen can put it further. Its conduction edge passes over up to as many empty levels that are spread over fewer than ten atoms.", "run_times": ["r²SCAN and HSE06 on the channel's crystal (4 atoms): 11 s on 16 vCPUs (Intel Xeon).", "melt, quench and vibrations of the glass with PET-MAD, 6 runs (100 atoms): 852 to 1,405 s each on 4 vCPUs (AMD EPYC, Intel Xeon).", "r²SCAN relaxation of the glass in the DFT code, 6 runs (100 atoms): 129 to 1,080 s each on 16 vCPUs (AMD EPYC, Intel Xeon).", "levels of the glass in the DFT code, once with HSE06 and twice with dielectric-dependent PBE0, 6 runs (100 atoms): 289 to 394 s each on 16 vCPUs (AMD EPYC, Intel Xeon).", "melt and quench of the insulator on the channel with PET-MAD, 10 runs (283 atoms): 1,301 to 3,777 s each on 16 vCPUs (AMD EPYC).", "r²SCAN relaxation of the stack in the DFT code, 10 runs (373 atoms): 446 to 1,446 s each on 16 vCPUs (AMD EPYC, Intel Xeon)."]}